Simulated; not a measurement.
{"title": "C₂H₅* → H* + C₂H₄(g), at the two atoms of one dimer (Si–C₂H₅ and Si–H) on Si(001)-2×1", "sort": "β-hydride elimination", "process": "epitaxy on Si from the vapour, or its doping, pretreatment or contamination", "equation": "C₂H₅* → H* + C₂H₄(g)", "surface": "Si(001)-2×1: rows of dimers, eight to a cell. It is clean but for the reacting site. The site is the two atoms of one dimer (Si and Si), of which the first bears C₂H₅ and the second H. In the equation, * marks a group on the surface.", "series": [{"series": "β-hydride elimination, as the reaction changes (crystal: Si; face: (001)-2×1; cover of the other sites: none; site: the two atoms of one dimer; other atom's group: H)", "what_changes": "the reaction", "here": "C₂H₅* → H* + C₂H₄(g), at the two atoms of one dimer (Si–C₂H₅ and Si–H)"}, {"series": "β-hydride elimination, as the crystal changes (reaction: C₂H₅* → H* + C₂H₄(g); face: (001)-2×1; cover of the other sites: none; site: the two atoms of one dimer; other atom's group: H)", "what_changes": "the crystal", "here": "Si, at the two atoms of one dimer (Si–C₂H₅ and Si–H)"}, {"series": "β-hydride elimination, as the cover of the other sites changes (reaction: C₂H₅* → H* + C₂H₄(g); crystal: Si; face: (001)-2×1; other atom's group: H; at the two atoms of one dimer (Si–C₂H₅ and Si–H))", "what_changes": "the cover of the other sites", "here": "none"}, {"series": "β-hydride elimination, as the top layers change (reaction: C₂H₅* → H* + C₂H₄(g); crystal: Si; face: (001)-2×1; cover of the other sites: none; site: the two atoms of one dimer; other atom's group: H)", "what_changes": "the top layers", "here": "the crystal's own, at the two atoms of one dimer (Si–C₂H₅ and Si–H)"}], "method": {"slab": "The slab has 7 atomic layers, and was built at the bulk's r²SCAN+rVV10 lattice constants. Its lowest two layers are held, as is the underside's ending of H. The top's reconstruction and cover were chosen, and weren't tested against others. For this record DFT relaxed all but the 64 held atoms of the slab's 152 (Si₁₁₂C₂H₃₈), in a periodic cell of 15.37 by 15.37 Å at 90° (2.36 nm²) that is 25 Å high.", "dft": "Plane-wave PAW DFT in our DFT code, with a cutoff of 510 eV (around which the plane waves fade out), the single k-point (0.25, 0.25), Gaussian smearing of 0.02 eV and a dipole correction. Each gas is one molecule in a box, at the same cutoff. Structures were converged on r²SCAN+rVV10's own forces, to 0.03 eV/Å unless a doubt says otherwise, by our optimiser, in which a learned potential only chooses the next point. Each energy is then a single point with a search for lower electronic states, magnetic ones included. The values in HSE06-D3(BJ), rev-vdW-DF2 and RPBE are such single points on r²SCAN+rVV10's structures, and not those methods' own minima or saddles. RPBE has no dispersion term, so can put a state that dispersion binds, as it does a large adsorbed molecule, far too high.", "search": "Paths were searched with the potential PET-MAD (PET-MAD-S 1.6, learned from r²SCAN without spin), with D3(BJ) added. From 4 choices of reacting atoms it relaxed 106 poses with the bonds half made, tried to climb from 16 of them to saddles, and drove the bonds from 10 other starts, and found 7 paths, repeats included. The choices were of these sorts: the group's β H atom goes to the Si atom that bore the alkyl; the group's β H atom goes to a surface Si atom that is two bonds from its site; the group's β H atom goes to a surface Si atom that is three or more bonds from its site. One of the lowest paths was then tried in DFT. Each saddle has a negative curvature in DFT, and was followed down on both sides. A lower path, or another reaction altogether, may exist.", "zero_point_terms": "They are harmonic, from the vibrations of 15 atoms at and around the reacting bonds, with all the others held. Each is for r²SCAN+rVV10's own states, and needn't suit a method whose value is between others.", "warnings": "The optimiser's points go through the program's interface for dynamics, which can warn of a trajectory's energy whenever the search jumps to an unrelated structure. A real change of electronic state at a given structure shows against its single point, and is then listed as a doubt."}, "known_errors": ["Too few measurements were found to check this sort of step. Against 2 barriers to ethylene's leaving from ethyl groups on Si(001), with and without Ge, with zero-point terms added and the lowest of our mechanisms for each, r²SCAN+rVV10 was off by 0.06 eV on average (3% of their mean size), and too high in 1. On the same structures the error was 0.17 eV (9%) in HSE06-D3(BJ), 0.16 eV (8%) in rev-vdW-DF2, 0.59 eV (31%) in RPBE. Both references rest on desorption peaks with an assumed prefactor, and are uncertain by about 15%.", "In 94 random steps of this kind, a second search with two to four times the tries found a path more than 0.1 eV lower, or one with no barrier, in 6, where barriers averaged 1.0 eV. Six slower ones hadn't ended, and neither search can find a mechanism that wasn't among its routes.", "On our structures, mostly of non-metals, VASP's single points repeated 133 of r²SCAN+rVV10's barriers to 0.008 eV on average (1% of their mean size), and 159 reaction energies to 0.012 eV (1%). A finer k-mesh moved such values by under 0.01 eV on average (under 1%), and by 0.17 eV at most.", "Energies are electronic ones, extrapolated to no smearing, with no zero-point, thermal or entropy terms and no spin–orbit coupling. They hold for this slab and coverage, and the slab's size wasn't varied for this case."], "doubts": ["Some of these results are doubtful; see the notes after them."], "reacting_bonds": {"site_and_mechanism": "the group's β H atom goes to a surface Si atom that is two bonds from its site", "bonds_to_form": ["H149–Si15"], "bonds_to_break": ["C147–H149"], "bonds_free_to_break_or_stay": ["Si11–C147", "Si11–C146"]}, "outcome": "One saddle was found on the path. The path's largest rise is from the surface before the step to the products apart.", "values": [{"quantity": "barrier", "definition": "The energy of the saddle less that of the surface before the step. The path itself starts 0.06 eV above the latter, and no barrier between those two was calculated.", "eV": {"r²SCAN+rVV10": 1.85, "HSE06-D3(BJ)": 2.06, "rev-vdW-DF2": 1.74, "RPBE": 1.77}, "agreement": "The slab's 3 methods with dispersion span 0.32 eV, or 17% of r²SCAN+rVV10's value.", "zero_point_term_to_add_eV": {"r²SCAN+rVV10": -0.18}}, {"quantity": "reverse barrier", "definition": "The energy of the saddle less that of the path's end.", "eV": {"r²SCAN+rVV10": 0.53, "HSE06-D3(BJ)": 0.6, "rev-vdW-DF2": 0.46, "RPBE": 0.43}, "agreement": "The slab's 3 methods with dispersion span 0.14 eV, or 26% of r²SCAN+rVV10's value.", "zero_point_term_to_add_eV": {"r²SCAN+rVV10": -0.06}}, {"quantity": "largest rise", "definition": "Each method's own largest rise from one state to a later one, between the reactants and the products, among the states that it calculated. In r²SCAN+rVV10 it's from the surface before the step to the products apart.", "eV": {"r²SCAN+rVV10": 1.88, "HSE06-D3(BJ)": 2.06, "rev-vdW-DF2": 1.96, "RPBE": 1.77}, "agreement": "The slab's 3 methods with dispersion span 0.18 eV, or 10% of r²SCAN+rVV10's value.", "zero_point_term_to_add_eV": {"r²SCAN+rVV10": -0.18}}, {"quantity": "reaction energy", "definition": "The energy of the products apart less that of the surface before the step. It's negative where the step releases energy. The surface after was relaxed from this path's end, and may not be in its lowest form.", "eV": {"r²SCAN+rVV10": 1.88, "HSE06-D3(BJ)": 2.05, "rev-vdW-DF2": 1.96, "RPBE": 1.48}, "agreement": "The slab's 3 methods with dispersion agree on the sign, and span 0.17 eV, or 9% of r²SCAN+rVV10's value. RPBE, without dispersion, has the same sign as r²SCAN+rVV10.", "zero_point_term_to_add_eV": {"r²SCAN+rVV10": -0.18}}, {"quantity": "reaction energy to the lowest product found", "definition": "The same equation's energy, to the lowest product of a separate search over sites and conformers, which a learned potential proposed and DFT relaxed. No path to that product was calculated. This case's series take this value. Its route or site, before it relaxed: the group's β H atom goes to the Si atom that bore the alkyl. In it Si11 is bonded to H149, Si23, Si27 and Si12; H149 is bonded to Si11.", "eV": {"r²SCAN+rVV10": 1.73, "HSE06-D3(BJ)": 1.84, "rev-vdW-DF2": 1.6, "RPBE": 1.14}, "agreement": "The slab's 3 methods with dispersion agree on the sign, and span 0.24 eV, or 14% of r²SCAN+rVV10's value. RPBE, without dispersion, has the same sign as r²SCAN+rVV10."}, {"quantity": "reaction energy before anything leaves", "definition": "The energy of the path's end less that of the surface before the step.", "eV": {"r²SCAN+rVV10": 1.32, "HSE06-D3(BJ)": 1.47, "rev-vdW-DF2": 1.28, "RPBE": 1.34}, "agreement": "The slab's 3 methods with dispersion agree on the sign, and span 0.19 eV, or 14% of r²SCAN+rVV10's value. RPBE, without dispersion, has the same sign as r²SCAN+rVV10.", "zero_point_term_to_add_eV": {"r²SCAN+rVV10": -0.11}}, {"quantity": "desorption energy of what leaves", "definition": "The energy of the products apart less that of the path's end. It includes the surface's relaxation afterwards, and no barrier to it was searched for.", "eV": {"r²SCAN+rVV10": 0.56, "HSE06-D3(BJ)": 0.58, "rev-vdW-DF2": 0.68, "RPBE": 0.14}, "agreement": "The slab's 3 methods with dispersion agree on the sign, and span 0.12 eV, or 21% of r²SCAN+rVV10's value. RPBE, without dispersion, has the same sign as r²SCAN+rVV10.", "zero_point_term_to_add_eV": {"r²SCAN+rVV10": -0.06}}], "rate_constants": {"about": "log₁₀ of rates in s⁻¹ over one saddle at one site, by harmonic transition-state theory. Each takes its method's energies, and r²SCAN+rVV10's quantum vibrations of the atoms that the zero-point terms cover, with those under 50 cm⁻¹ raised to that. The spread is that of the methods with dispersion. It isn't the whole error, since tunnelling, other paths, anharmonic motion and the other atoms' entropy are left out. None is given where a barrier is too low for the theory, or from a molecule that the method binds by under 3kT. They haven't been checked against measurements, and aren't rates of growth or etching.", "tables": [{"of": "From the surface before the step over the saddle.", "rates": [{"celsius": 400, "log10_per_second": {"r²SCAN+rVV10": 0.2, "HSE06-D3(BJ)": -1.4, "rev-vdW-DF2": 1.1, "RPBE": 0.9}, "spread_in_decades": 2.5}, {"celsius": 600, "log10_per_second": {"r²SCAN+rVV10": 3.2, "HSE06-D3(BJ)": 2.0, "rev-vdW-DF2": 3.9, "RPBE": 3.7}, "spread_in_decades": 1.9}, {"celsius": 800, "log10_per_second": {"r²SCAN+rVV10": 5.1, "HSE06-D3(BJ)": 4.1, "rev-vdW-DF2": 5.6, "RPBE": 5.5}, "spread_in_decades": 1.5}, {"celsius": 1000, "log10_per_second": {"r²SCAN+rVV10": 6.4, "HSE06-D3(BJ)": 5.6, "rev-vdW-DF2": 6.9, "RPBE": 6.8}, "spread_in_decades": 1.3}]}, {"of": "Backwards from the path's end over the saddle. The molecule can desorb instead, so this doesn't rank gases by how readily they react.", "rates": [{"celsius": 400, "log10_per_second": {"r²SCAN+rVV10": 9.2, "HSE06-D3(BJ)": 8.7, "rev-vdW-DF2": 9.8, "RPBE": null}, "spread_in_decades": 1.1}, {"celsius": 600, "log10_per_second": {"r²SCAN+rVV10": 10.1, "HSE06-D3(BJ)": 9.7, "rev-vdW-DF2": 10.5, "RPBE": null}, "spread_in_decades": 0.8}, {"celsius": 800, "log10_per_second": {"r²SCAN+rVV10": 10.6, "HSE06-D3(BJ)": 10.3, "rev-vdW-DF2": 10.9, "RPBE": null}, "spread_in_decades": 0.6}, {"celsius": 1000, "log10_per_second": {"r²SCAN+rVV10": 11.0, "HSE06-D3(BJ)": 10.7, "rev-vdW-DF2": 11.3, "RPBE": null}, "spread_in_decades": 0.6}]}]}, "notes": ["HSE06-D3(BJ)'s values are less sure, since the program warned of the surface before the step, the saddle, the path's end and the surface after the step (dispersion reference change)."], "states": {"about": "All of these are r²SCAN+rVV10's, unless a key names another method. An atom's number is its place in the cell, and a bonded neighbour is any atom within about 1.3 times the sum of the covalent radii, which at a saddle can be a mere contact. Energies count from the surface before the step, with any arriving gas far away. An imaginary wavenumber is from DFT's curvature along a direction that the optimiser's model gave, so its size is a lower limit. Stiff vibrations are the harmonic ones above 1300 cm⁻¹, of the atoms around the reacting bonds alone. Bader's charges are left out where their basins were doubtful, and on a slab with covalent bonds between like atoms, where their signs can mislead. Löwdin's are on another scale, and are too positive by the electrons that their orbitals miss, as their mean shows. Atoms' moments are Hirshfeld's. A slab's gap and edges are those of the whole thin slab at its k-points, surface states and underside included, so they aren't the material's own. Those points omit Γ, so they can overstate even the slab's gap, and serve only to compare states. Where a molecule has no bound empty level, its LUMO is a state of its box. The dipole is the whole cell's, and is positive where its positive end is on top.", "in_order": [{"state": "the surface before the step", "is": "a minimum", "energy_eV": 0.0, "lengths_Å": {"H149–Si15": 4.52, "C147–H149": 1.09, "Si11–C147": 2.86, "Si11–C146": 1.89}, "bonded_neighbours_Å": {"Si11": "C146 1.89, Si23 2.37, Si27 2.37, Si12 2.40", "Si15": "Si16 2.32, Si31 2.33, Si27 2.33", "C146": "H152 1.09, H151 1.09, C147 1.53, Si11 1.89", "C147": "H148 1.09, H149 1.09, H150 1.09, C146 1.53", "H149": "C147 1.09"}, "loewdin_charges_e": {"Si11": 0.37, "Si15": 0.23, "C146": -0.51, "C147": -0.43, "H149": 0.18, "mean of all atoms": 0.04}, "gap_eV": {"r²SCAN+rVV10": 0.64, "HSE06-D3(BJ)": 1.02}, "band_edges_from_the_vacuum_eV": {"r²SCAN+rVV10": {"highest_filled": -5.2, "lowest_empty": -4.56}, "HSE06-D3(BJ)": {"highest_filled": -5.38, "lowest_empty": -4.35}}, "dipole_e_Å": -0.1}, {"state": "the path's start", "is": "a minimum", "energy_eV": 0.06, "lengths_Å": {"H149–Si15": 3.27, "C147–H149": 1.09, "Si11–C147": 2.87, "Si11–C146": 1.89}}, {"state": "the saddle", "is": "a saddle", "energy_eV": 1.85, "lengths_Å": {"H149–Si15": 1.54, "C147–H149": 2.06, "Si11–C147": 3.02, "Si11–C146": 2.1}, "angles_deg": {"C147–H149–Si15": 138}, "imaginary_wavenumber_per_cm": 393, "stiff_vibrations_per_cm": [1442, 1519, 1845, 2134, 3032, 3137, 3141, 3246], "bonded_neighbours_Å": {"Si11": "C146 2.10, Si27 2.32, Si23 2.36, Si12 2.40", "Si15": "H149 1.54, Si27 2.34, Si31 2.38, Si16 2.43", "C146": "H151 1.09, H152 1.09, C147 1.40, Si11 2.10", "C147": "H150 1.08, H148 1.08, C146 1.40", "H149": "Si15 1.54"}, "loewdin_charges_e": {"Si11": 0.31, "Si15": 0.16, "C146": -0.43, "C147": -0.14, "H149": -0.06, "mean of all atoms": 0.04}, "gap_eV": {"r²SCAN+rVV10": 0.34, "HSE06-D3(BJ)": 0.65}, "dipole_e_Å": 0.2}, {"state": "the path's end", "is": "a minimum", "energy_eV": 1.32, "lengths_Å": {"H149–Si15": 1.5, "C147–H149": 3.16, "Si11–C147": 2.18, "Si11–C146": 2.22}, "stiff_vibrations_per_cm": [1451, 1542, 2119, 2130, 3115, 3123, 3208, 3233], "bonded_neighbours_Å": {"Si11": "C147 2.18, C146 2.22, Si23 2.37, Si12 2.39, Si27 2.39", "Si15": "H149 1.50, Si27 2.36, Si31 2.37, Si16 2.44", "C146": "H151 1.08, H152 1.08, C147 1.38, Si11 2.22", "C147": "H150 1.08, H148 1.09, C146 1.38, Si11 2.18", "H149": "Si15 1.50"}, "loewdin_charges_e": {"Si11": 0.31, "Si15": 0.14, "C146": -0.26, "C147": -0.27, "H149": -0.07, "mean of all atoms": 0.04}, "gap_eV": {"r²SCAN+rVV10": 0.44, "HSE06-D3(BJ)": 0.8}, "dipole_e_Å": 0.1}, {"state": "the surface after the step", "is": "a minimum", "lengths_Å": {"H149–Si15": 1.49}, "stiff_vibrations_per_cm": [2165, 2166], "bonded_neighbours_Å": {"Si11": "Si23 2.34, Si27 2.35, Si12 2.40", "Si15": "H149 1.49, Si27 2.36, Si31 2.36, Si16 2.40", "H149": "Si15 1.49"}, "loewdin_charges_e": {"Si11": 0.04, "Si15": 0.17, "H149": -0.04, "mean of all atoms": 0.04}, "moments_muB": {"cell": 0.0, "Si16": -0.59, "Si11": 0.59}, "gap_eV": {"r²SCAN+rVV10": 0.65, "HSE06-D3(BJ)": 1.03}, "band_edges_from_the_vacuum_eV": {"r²SCAN+rVV10": {"highest_filled": -5.29, "lowest_empty": -4.64}, "HSE06-D3(BJ)": {"highest_filled": -5.45, "lowest_empty": -4.43}}, "dipole_e_Å": -0.22}, {"state": "the leaving gas", "is": "a molecule of C₂H₄", "stiff_vibrations_per_cm": [1383, 1472, 1684, 3120, 3138, 3196, 3226], "bonded_neighbours_Å": {"C146": "H152 1.08, H151 1.08, C147 1.32", "C147": "H148 1.08, H150 1.08, C146 1.32"}, "loewdin_charges_e": {"C146": -0.29, "C147": -0.29, "mean of all atoms": 0.04}, "homo_lumo_gap_eV": {"r²SCAN+rVV10": 6.24, "HSE06-D3(BJ)": 7.1}}]}, "structures": {"about": "Positions in Å of the reacting groups and the atoms that hold them, with the vacuum along +z. The slab is periodic in its plane, so two bonded atoms may be printed a cell apart. The minima and saddles are r²SCAN+rVV10's.", "the path's start": "Si11 8.45 7.69 15.04; Si12 10.86 7.69 14.98; Si15 8.72 11.56 14.53; Si16 10.94 11.51 15.23; Si23 7.80 5.81 13.75; Si27 7.80 9.56 13.75; Si31 7.79 13.57 13.82; C146 7.73 7.70 16.79; C147 8.05 8.97 17.57; H148 9.13 9.13 17.65; H149 7.62 9.85 17.09; H150 7.65 8.92 18.58; H151 6.65 7.56 16.71; H152 8.12 6.82 17.30", "the saddle": "Si11 8.49 7.82 14.82; Si12 10.89 7.73 14.94; Si15 8.57 11.47 14.90; Si16 10.96 11.47 15.31; Si23 7.77 5.82 13.79; Si27 7.83 9.68 13.60; Si31 7.81 13.48 13.87; C146 7.69 8.03 16.75; C147 7.74 9.30 17.34; H148 8.65 9.67 17.79; H149 7.89 11.01 16.21; H150 6.84 9.87 17.50; H151 6.70 7.61 16.61; H152 8.44 7.33 17.15", "the path's end": "Si11 8.55 7.70 14.79; Si12 10.93 7.70 14.93; Si15 8.51 11.55 15.01; Si16 10.93 11.50 15.33; Si23 7.78 5.75 13.69; Si27 7.81 9.70 13.72; Si31 7.83 13.48 13.82; C146 7.83 6.97 16.76; C147 7.76 8.35 16.72; H148 8.59 8.96 17.05; H149 7.81 11.48 16.33; H150 6.81 8.85 16.55; H151 6.94 6.37 16.61; H152 8.72 6.46 17.10"}, "notes_on_the_results": {"doubts": ["A further relaxation, which began with an unpaired electron on each lone dangling bond, lowered the surface after the step by 0.36 eV in r²SCAN+rVV10, and the values use that form. The way to it wasn't calculated, and any other state with two such bonds may be too high by about as much.", "The program warned of the lowest product in HSE06-D3(BJ) (dispersion reference change)."]}, "run_times": ["relaxations with the learned potential PET-MAD and D3(BJ) (152 atoms): 62 s on 8 vCPUs (AMD EPYC).", "r²SCAN+rVV10 relaxation in our DFT code, with the learned potential PET-MAD choosing the steps, 15 runs (146 to 152 atoms): 50 to 602 s each on 16 vCPUs (AMD EPYC, Intel Xeon).", "r²SCAN+rVV10 single point in our DFT code, with a search for lower electronic states, 17 runs (146 to 152 atoms): 127 to 990 s each on 16 vCPUs (AMD EPYC, Intel Xeon).", "search for the step's paths with the learned potential PET-MAD and D3(BJ) (152 atoms): 1,033 s on 16 vCPUs (AMD EPYC).", "r²SCAN+rVV10 search for saddles and their ends in our DFT code, with the learned potential PET-MAD choosing the steps (152 atoms): 769 s on 16 vCPUs (AMD EPYC).", "search for the lowest product with the learned potential PET-MAD and D3(BJ) (152 atoms): 476 s on 16 vCPUs (AMD EPYC).", "r²SCAN+rVV10 relaxation of a molecule in our DFT code, with the learned potential PET-MAD choosing the steps (6 atoms): 14 s on 8 vCPUs (AMD EPYC).", "r²SCAN+rVV10 single point of a molecule in our DFT code, with a search for lower electronic states (6 atoms): 20 s on 8 vCPUs (AMD EPYC).", "rev-vdW-DF2 single point in our DFT code, with a search for lower electronic states, 2 runs (146 to 152 atoms): 60 to 65 s each on 16 vCPUs (AMD EPYC).", "RPBE single point in our DFT code, with a search for lower electronic states, 2 runs (146 to 152 atoms): 45 to 47 s each on 16 vCPUs (AMD EPYC).", "HSE06-D3(BJ) single point in our DFT code, with a search for lower electronic states (146 atoms): 24 s on one H100.", "rev-vdW-DF2 single point of a molecule in our DFT code, with a search for lower electronic states (6 atoms): 13 s on 8 vCPUs (AMD EPYC).", "RPBE single point of a molecule in our DFT code, with a search for lower electronic states (6 atoms): 8 s on 8 vCPUs (AMD EPYC).", "HSE06-D3(BJ) single point of a molecule in our DFT code, with a search for lower electronic states (6 atoms): 16 s on 8 vCPUs (AMD EPYC).", "HSE06-D3(BJ) single point in our DFT code, with a search for lower electronic states (152 atoms): 28 s on one H200.", "rev-vdW-DF2 single points on 3 structures in our DFT code, with a search for lower electronic states (152 atoms): 270 s on 16 vCPUs (AMD EPYC).", "RPBE single points on 3 structures in our DFT code, with a search for lower electronic states (152 atoms): 284 s on 16 vCPUs (AMD EPYC).", "HSE06-D3(BJ) single points on 3 structures in our DFT code, with a search for lower electronic states (152 atoms): 4,383 s on 16 vCPUs (AMD EPYC 9755).", "r²SCAN+rVV10 force constants by finite differences in our DFT code, 4 runs (146 to 152 atoms): 909 to 2,020 s each on 16 vCPUs (AMD EPYC).", "r²SCAN+rVV10 force constants by finite differences in our DFT code (6 atoms): 79 s on 8 vCPUs (AMD EPYC)."]}